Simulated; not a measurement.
{"formula": "CsPbNiF6", "space_group": "P312", "property": "magnetic ground state among collinear orders", "method": {"name": "r²SCAN+U (U = 2.4 eV on Ni)", "program": "dft", "known_error": "On oxides and halides with a U in our tests, it told rightly whether a magnet has a net moment or is an antiferromagnet in 158 of 184, missed measured ordered moments by 0.3 μB on average, and gave an order to 10 of 11 that really have none. Its competing phases and elements may have used any of our builds. Put on one zero, their energies agreed within 0.13 meV per atom in nine of ten, but about one magnetic run in fifty ended in another state."}, "notes": ["The moments are spins alone, and a site's is that within a sphere whose radius is about 0.4 of its atom's shortest bond.", "The values with spin–orbit coupling rest on a further run, with no atom moved and the spins started along c. All the others leave it out.", "In our tests on five chlorides and bromides, the gap in r²SCAN with a U was up to 1.5 eV too narrow. We have tested no fluoride, whose gap may be several eV too narrow."], "caution": "Some of these results are doubtful; see the notes after them.", "structure": {"cell": {"a": 5.733, "c": 6.455}, "sites": [["Cs", "1a", 0, 0, 0], ["Pb", "1d", "1/3", "2/3", 0.5], ["Ni", "1f", "2/3", "1/3", 0.5], ["F", "6l", 0.395, 0.0326, 0.3213]], "relaxed_in": "r²SCAN+U (U = 2.4 eV on Ni)", "starting_structure": "a calculated one from the Alexandria database"}, "values": {"magnetic_order": "antiferromagnetic", "kind_of_order_is_decided_in_this_method": false, "net_moment_μB_per_formula_unit": 0.0, "site_moments_μB": {"Pb": [0.17, -0.17], "Ni": [1.78, -1.78], "F": [0.13, -0.13]}, "with_spin_orbit": {"sizes_of_spin_moments_μB": {"Pb": 0.17, "Ni": 1.78}}, "without_it_on_the_same_k_points": {"sizes_of_spin_moments_μB": {"Pb": 0.17, "Ni": 1.78}}, "list_of_orders": [{"order": "the ground state's order (spins opposed in none of the Ni–Ni pairs at 5.73 Å and all at 6.45 Å)", "energy_meV_per_magnetic_atom": -0.8}, {"order": "spins opposed in none of the Ni–Ni pairs at 5.73 Å and half at 6.45 Å", "energy_meV_per_magnetic_atom": -0.4}, {"order": "parallel spins", "energy_meV_per_magnetic_atom": 0}, {"order": "spins opposed in 2/3 of the Ni–Ni pairs at 5.73 Å and all at 6.45 Å", "energy_meV_per_magnetic_atom": 5.2}]}, "ground_state": {"method": "r²SCAN+U", "program": "dft", "energy_above_hull_meV_per_atom": 128}, "notes_on_the_results": {"notes": ["By their coarse meshes of k-points, the list's energies can be several meV off.", "The magnetic order is undecided, since the lowest states are too close to rank with confidence. One of them has a net moment of 3.0 μB per formula unit, and the values are for another. Spins are parallel out to 5.73 Å, and opposed in all of the Ni–Ni pairs at 6.45 Å and in all at 8.63 Å. The spins form alternating (001) layers, 6.5 Å apart.", "This is the lowest state found from seven collinear starts. The list's distances and energies, per Ni, are from rougher runs with fewer k-points, on the structure relaxed from parallel spins. With the full k-points, and relaxed only where that promised a gain, this state lies 0.8 meV per Ni below parallel spins. Relaxing this order promised next to no gain, so its structure is the one to which the parallel start relaxed. The gap depends on the order: in r²SCAN+U and on the same k-points, another state, with a net moment of 3.0 μB per formula unit, has a gap that is 0.11 eV narrower. The list leaves out further states, from +5.2 up.", "The electrons with a U may settle in several states, and this is the lowest that a search found in this cell."]}}